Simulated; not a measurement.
{"material": "amorphous As₁₈P₉Se₅₂Te₂₁", "nominal_atomic_percent": {"As": 18.0, "P": 9.0, "Se": 52.0, "Te": 21.0}, "how_its_cells_were_made": "A learned potential (a NEP) cooled 6 melts of about 100 atoms (starting temperature 1200 K) at 0.7 K/ps, under 0.3 GPa, and another, PET-MAD, annealed them. VASP, in r²SCAN+rVV10 without spin, then relaxed each glass's atoms and volume at 0 K. The melts were cooled under a load, which was chosen to bring six trial glasses near their measured densities. So fast a quench leaves more disorder than a real glass has, and the composition may really crystallise or unmix.", "cell": "Number 5 of 6. One cell's values scatter about the glass's.", "atoms_in_the_cell": {"As": 17, "P": 9, "Se": 50, "Te": 20}, "structure": {"method": "A learned potential's quench, last relaxed in r²SCAN+rVV10 by our DFT code.", "cubic_cell_side_angstrom": 14.223, "positions_angstrom": {"As": [[10.98, 4.52, 13.92], [0.15, 7.6, 14.22], [4.91, 2.92, 2.65], [0.72, 2.71, 6.59], [11.77, 11.09, 6.8], [10.5, 10.62, 11.98], [2.05, 5.71, 12.26], [1.33, 0.99, 3.95], [10.02, 4.87, 5.66], [3.06, 2.55, 13.71], [1.0, 5.28, 8.94], [9.22, 4.34, 11.1], [13.59, 1.19, 0.75], [7.49, 11.32, 0.9], [6.99, 14.18, 3.35], [4.14, 8.63, 3.55], [8.13, 2.32, 8.33]], "P": [[10.17, 8.26, 6.6], [0.26, 10.66, 1.79], [9.81, 7.56, 12.88], [8.2, 8.1, 11.26], [3.6, 14.14, 11.4], [13.36, 12.07, 0.43], [6.57, 3.62, 5.58], [2.42, 8.06, 0.6], [3.43, 0.28, 8.18]], "Se": [[14.16, 5.4, 11.1], [4.54, 4.1, 0.59], [6.12, 7.33, 11.84], [9.73, 2.72, 12.89], [4.39, 11.99, 11.42], [3.97, 8.38, 7.3], [10.12, 9.42, 14.08], [10.15, 3.15, 9.17], [6.75, 1.68, 1.67], [2.5, 7.11, 2.7], [2.98, 7.14, 10.55], [2.09, 2.09, 8.56], [4.67, 7.15, 5.4], [7.13, 9.89, 4.78], [0.82, 13.57, 0.1], [13.9, 2.66, 13.07], [5.95, 9.19, 8.3], [7.82, 5.17, 6.67], [11.73, 9.27, 5.18], [4.91, 0.99, 9.79], [8.96, 1.46, 6.27], [3.32, 3.74, 11.62], [0.27, 11.32, 3.84], [8.91, 7.17, 9.48], [4.69, 0.74, 13.22], [9.8, 6.45, 3.89], [6.09, 4.79, 3.63], [13.46, 13.96, 4.05], [10.87, 9.53, 8.41], [11.11, 3.55, 1.88], [0.37, 6.56, 5.51], [13.23, 10.93, 12.76], [2.93, 13.73, 2.99], [0.22, 5.44, 0.97], [5.83, 12.29, 2.27], [14.16, 11.22, 7.26], [0.92, 2.47, 2.1], [2.35, 10.3, 0.87], [13.32, 8.76, 1.86], [6.9, 3.65, 11.12], [6.01, 9.53, 0.19], [4.57, 0.59, 6.24], [8.98, 6.01, 0.03], [4.86, 3.71, 7.0], [9.23, 13.98, 2.47], [11.6, 7.05, 11.87], [11.16, 6.29, 7.23], [13.45, 3.83, 8.05], [12.46, 1.92, 4.75], [8.0, 10.31, 11.3]], "Te": [[5.85, 5.64, 9.93], [13.99, 13.41, 10.48], [8.13, 13.92, 9.43], [3.52, 12.62, 5.22], [5.8, 11.64, 7.63], [10.34, 11.95, 3.58], [0.26, 7.56, 7.86], [11.43, 0.63, 6.81], [0.17, 13.72, 7.69], [2.24, 4.78, 5.75], [12.46, 1.3, 11.43], [8.08, 11.94, 6.02], [8.72, 9.72, 2.81], [10.24, 13.02, 13.03], [1.29, 9.11, 11.22], [2.59, 11.03, 9.8], [6.18, 7.76, 2.03], [12.12, 5.74, 2.73], [10.75, 13.2, 9.47], [7.75, 13.73, 12.36]]}}, "density": {"method": "The volume that VASP's r²SCAN+rVV10 gave after the learned potential's quench.", "known_error": "It was about 4% under the measured density in 32 chalcogenide glasses and films.", "g_per_cm3": 4.65}, "thermal_conductivity": {"method": "Calculated by the harmonic theory of Allen and Feldman, in r²SCAN+rVV10 without spin, by our plane-wave PAW DFT code. That relaxed the cell's atoms again at its volume, to 0.003 eV/Å, and found its force constants by perturbation theory, at 300 eV and Γ. They were interpolated to 4×4×4 wavevectors. The long-ranged forces of the Born charges are left out in this cell, where the filled and empty levels at that k-point, which may be a defect's, lie within 0.5 eV, and the levels there are smeared by 0.05 eV. A mode's diffusivity sums its couplings to the others by the heat flux, and we gave that sum's delta function a Gaussian's standard deviation of 0.37 meV, which is four spacings of the lower half of the modes. The modes have Bose–Einstein statistics, and the structure is frozen at every temperature. Anharmonicity, the long free paths of sound waves, any electrons' heat and a film's interfaces are left out.", "known_error": "It usually reads low, and it failed its check on changes. For about 35 chalcogenide glasses and films at room temperature, it gave a median of about 0.75 of the measured value, and 0.6 to 1.15 for eight in ten. Most bulk selenides read about 0.7, as did Ge₂Sb₂Te₅, the best-measured film, while one laboratory's films and two Te-rich glasses mostly read high. It followed the changes among bulk Ge–Ga–Se glasses, but among like tellurides it did worse than assuming none. Other temperatures are unchecked, and many such glasses soften or crystallise below 600 K.", "at_300_k_w_per_m_k": 0.146, "along_x_y_and_z_at_300_k_w_per_m_k": [0.13, 0.157, 0.152], "by_temperature_w_per_m_k": {"100 K": 0.137, "150 K": 0.143, "200 K": 0.145, "250 K": 0.146, "300 K": 0.146, "400 K": 0.147, "500 K": 0.147, "600 K": 0.147}}, "run_times": ["r²SCAN+rVV10 relaxation, perturbation theory and Allen–Feldman sums in our DFT code (96 atoms): 792 s on 16 vCPUs (AMD EPYC)."]}